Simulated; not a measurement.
{"formula": "Hf4NbN5", "space_group": "I4/m", "property": "plasma frequency and Fermi velocity", "method": {"name": "r²SCAN", "program": "The DFT code and BoltzTraP2 26.3.1", "known_error": "In our tests on 28 metals, its plasma frequencies missed the measured ones by 13% in the median and were mostly too high, most of all in the magnets Fe and FeSn, at 1.7 and 2.6 times the measured."}, "notes": ["BoltzTraP2 interpolated the bands from 644 irreducible k-points. The sums over the Fermi surface are at 300 K, without spin–orbit coupling. The plasma frequency is Drude's, unscreened. All electrons are taken to have one mean free path λ, which isn't calculated. Correlations that make electrons heavier are left out."], "values": {"plasma_frequency_eV": 6.57, "rms_fermi_velocity_1e5_m_per_s": 9.24, "resistivity_times_mean_free_path_1e-16_ohm_m2": 10.8, "lowest_plasma_frequency_eV": 4.79, "highest_plasma_frequency_eV": 9.15, "resistivity_times_mean_free_path_along_best_axis_1e-16_ohm_m2": 5.71, "resistivity_times_mean_free_path_along_worst_axis_1e-16_ohm_m2": 19.3}, "structure": {"cell": {"a": 7.131, "c": 4.502}, "sites": [["Hf", "8h", 0.2002, 0.3919, 0], ["Nb", "2a", 0, 0, 0], ["N", "2b", 0, 0, 0.5], ["N", "8h", 0.1015, 0.6907, 0]], "relaxed_in": "r²SCAN", "starting_structure": "a calculated one from the Alexandria database"}, "ground_state": {"method": "r²SCAN", "program": "dft", "energy_above_hull_meV_per_atom": 47, "magnetic_order": "none"}, "notes_on_the_results": {"notes": ["The plasma frequency is 4.79 eV in the ab plane and 9.15 along c, with a root mean square of 6.57. On their own k-mesh, these sums have 0.22 states per eV and atom at the Fermi level.", "The resistivity times λ is 19.3 × 10⁻¹⁶ Ω m² in the ab plane and 5.71 along c, with a harmonic mean of 10.8."]}, "run_times": {"this_property": ["r²SCAN single point with band energies (10 atoms, 384 k-points, bands at 94 k-points): 19 s on 4 vCPUs (AMD EPYC).", "r²SCAN single point with band energies, 4 runs (10 atoms, 384 k-points): from 11 s (bands at 282 k-points) to 13 s (bands at 320 k-points) on 16 vCPUs (AMD EPYC), summing to 48 s.", "BoltzTraP2, band interpolation and Boltzmann transport, 3 runs (10 atoms, 6 bands): from 14 s (94 irreducible k-points) to 20 s (282 irreducible k-points) on 4 vCPUs, summing to 51 s.", "Together these used 17 vCPU-minutes."]}}